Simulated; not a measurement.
{"formula": "Ta3Co5B2", "space_group": "P4/mbm", "property": "surface energy and work function", "of": {"face": "(0 0 1)", "terminations": ["5 Co, with Ta3B2 at 1.50 Å beneath it as cut", "Ta3B2, with 5 Co at 1.49 Å beneath it as cut"]}, "method": {"name": "r²SCAN on a slab", "program": "dft", "known_error": "In our r²SCAN tests on four faces of Fe and Ni, work functions were 0.25 to 1.0 eV too low, and Fe's mean surface energy matched measurement; other magnets' are untested."}, "notes": ["The slab was started in the crystal's magnetic order, and no other was tried at the face.", "The surface stress is rough: in our test on one face of a metal, it went from 0.8 to 1.9 N/m with the mesh and the thickness.", "The moments are sizes, for each element's outermost atoms, however deep those lie. Each is within a sphere whose radius is about 0.4 of its atom's shortest bond, so a change in that bond at the face changes the value by that alone.", "The cut breaks 36.3 Ta–Co (2.52 to 2.75 Å), 15.6 Co–B (2.09 to 2.10 Å) and 7.8 Ta–Ta (2.99 Å) bonds per nm², for the two new faces together.", "The slab's two sides differ, so its energy and stress are their means, and any pair of numbers is in the order of the terminations.", "The slab is bare and stoichiometric. A learned potential (PET-OMat) chose its cut and starting positions, from which r²SCAN relaxed it, with its middle held. A reconstruction may have been missed, and no other thickness was tried.", "The values leave out spin–orbit coupling.", "The remaining notes are on the crystal's structure and ground state.", "r²SCAN puts the magnetic metals Cr, Fe and Co too low in energy beside many of their compounds, so one that has been made can seem unstable, most of all where that element is among its competing phases.", "r²SCAN can give a metal moments that are too large, or that the real one lacks, and can choose the wrong order."], "caution": "The crystal's structure or ground state is in some doubt; see the notes after the results.", "structure": {"cell": {"a": 8.777, "c": 2.987}, "sites": [["Ta", "2a", 0, 0, 0], ["Ta", "4g", 0.1758, 0.6758, 0], ["Co", "2c", 0, 0.5, 0.5], ["Co", "8j", 0.0682, 0.2226, 0.5], ["B", "4g", 0.3819, 0.8819, 0]], "relaxed_in": "r²SCAN", "starting_structure": "a calculated one from the Materials Project", "slab": {"atoms": 80, "thickness_A": 11.9, "surface_cell": {"a": 8.78, "b": 8.78, "gamma": 90.0}}}, "values": {"mean_surface_energy_J_per_m2": 3.46, "work_function_eV": [4.54, 4.16], "mean_tensile_surface_stress_averaged_over_directions_N_per_m": 3.8, "outer_atoms_move_out_from_slab_middle_A": [{"Co": -0.15}, {"Ta": {"least": -0.13, "greatest": 0.12}, "B": -0.1}], "moment_within_spheres_of_topmost_atoms_μB": [{"Co": 0.99}, {"Co": {"least": 0.87, "greatest": 1.32}}], "their_moment_within_spheres_in_the_crystal_μB": [{"Co": 1.17}, {"Co": 1.17}]}, "ground_state": {"method": "r²SCAN", "program": "dft", "energy_above_hull_meV_per_atom": 39, "magnetic_order": "antiferromagnetic"}, "notes_on_the_results": {"notes": ["Another cut of this face gives 3.48 J/m², as the mean of its two sides.", "The remaining notes are on the crystal's structure and ground state.", "In its magnetic order, a distortion shifts atoms by up to 0.03 Å, which is averaged out in the structure that is given."]}, "run_times": {"this_property": ["The learned potential PET-OMat, first guess at the structure, which DFT may not use (80 atoms): 17 s on 4 vCPUs (AMD EPYC).", "The learned potential PET-OMat, screening and relaxations of candidate slabs (at most 96 atoms, 1 face): 68 s on 16 vCPUs (Intel Xeon).", "r²SCAN relaxation in a fixed cell, 2 runs (80 atoms, 25 k-points, spin-polarised, cell with vacuum, 6 steps): 2.5 to 3.3 min each on 16 vCPUs (AMD EPYC).", "r²SCAN single point, 3 runs (80 atoms, spin-polarised): from 2.6 min (49 k-points, cell with vacuum) to 4.3 min (294 k-points) on 16 vCPUs (AMD EPYC), summing to 9.5 min.", "Together these used 4.4 vCPU-hours.", "These runs were for 2 cuts of its faces together."]}}